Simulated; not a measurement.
{"title": "On GaF₃(01-12) at its fivefold site, one Ga atom takes 1 C₂H₅ in exchange for the surface's halide", "sort": "ligand exchange", "process": "A model of a step in thermal atomic layer etching. Materials and reagents are varied systematically, so this pair needn't be a known or workable etch.", "surface": "GaF₃(01-12) at its fivefold site. The reacting atom is one of the top Ga atoms, chosen for its low coordination. It starts with 5 F as neighbours, of which no F is terminal.", "notation": "Each energy is that of its equation's right side less the left, so it's negative where energy is released. What isn't in square brackets is a gas.", "series": [{"series": "On fluorides and fluorinated surfaces, a metal atom takes 1 C₂H₅ in exchange for the surface's halide", "what_changes": "the surface", "here": "GaF₃(01-12) at its fivefold site"}, {"series": "On surfaces of GaF₃, a metal atom takes 1 C₂H₅ in exchange for the surface's halide", "what_changes": "the face or the site", "here": "GaF₃(01-12) at its fivefold site"}, {"series": "On the fivefold site of the (01-12) face of a trifluoride of corner-sharing octahedra, a metal atom takes 1 C₂H₅ in exchange for the surface's halide", "what_changes": "the compound", "here": "GaF₃"}, {"series": "On GaF₃(01-12) at its fivefold site, one Ga atom takes 1 of an anionic ligand in exchange for the surface's halide", "what_changes": "the ligand", "here": "C₂H₅"}, {"series": "On GaF₃(01-12) at its fivefold site, one Ga atom takes one C₂H₅ after another", "what_changes": "their number", "here": 1}], "method": {"slab": "The slab was cut from the crystal, at r²SCAN+rVV10's lattice, as a stoichiometric and nonpolar one whose ending the learned potential PET-MAD chose. Both its sides were relaxed in r²SCAN+rVV10 before its lowest atoms were held. For this record DFT relaxed all but the 56 held atoms of the slab's 192 (Ga₄₈F₁₄₄), in a periodic cell of 14.21 by 14.21 Å at 86° (2.01 nm²) that is 30 Å high.", "dft": "Plane-wave PAW DFT in our DFT code, with a cutoff of 570 eV (around which the plane waves fade out), the Γ point alone, Gaussian smearing of 0.02 eV and a dipole correction. Each gas is one molecule in a box, at the same cutoff. Structures were converged on r²SCAN+rVV10's own forces, to 0.03 eV/Å unless a doubt says otherwise, by our optimiser, in which a learned potential only chooses the next point. Each energy is then a single point with a search for lower electronic states, magnetic ones included. The values in HSE06-D3(BJ), rev-vdW-DF2, RPBE and ωB97M-V are such single points on r²SCAN+rVV10's structures, and not those methods' own minima or saddles. RPBE has no dispersion term, so can put a state that dispersion binds, as it does a large adsorbed molecule, far too high.", "search": "Each changed surface was searched with the potential PET-MAD-S 1.6, learned from r²SCAN without spin, with D3(BJ) added, in 144 to 480 relaxations from random starts, short hot dynamics, ligands placed anew and hops of anions. Only forms in which every ligand is whole and bonded to the reacting atom, and no other metal atom has moved by over 1.6 Å, were counted. Those counts include a deeper search, from new starts and with more moves of anions, for the surface without its Ga atom and 3 F. The vacancy was also searched without the limit on moves. More starts were then made from these states' forms and their relatives' (with other ligands, or more or fewer, on this slab or a like one), and most were first relaxed and ranked with a second learned potential. Such a start led DFT to the given form of [the surface without its Ga atom and 3 F, with its other metal atoms free to change sites]. This record's counts and times leave out that ranking, and the starts that weren't kept. Molecules' shapes and spins were searched with the learned potential OrbMol-v2. DFT relaxed the lowest one or few of each, and its own lowest is given. A lower form may exist.", "crystal": "The bulk crystal is GaF₃ in the space group R-3c, relaxed in r²SCAN+rVV10, with a 5×5×5 mesh of k-points."}, "known_errors": ["This sort missed our check against the temperatures at which chlorosilanes and TiCl₄ begin to etch fluoride powders, which tests only an order. Over 17 cases, the energy of an atom's whole removal from one flat face in r²SCAN+rVV10 put 28 of 38 like pairs (74%) in the measured order, where the mark was 75% and chance gives 50%. Those cases rest on seven slabs, and no other ligand or sort of surface was tested.", "A search with twice the effort and another seed led DFT to a form of one of the changed surfaces over 0.1 eV lower in 11 of 46 repeated cases (by up to 1.33 eV). Those repeats were made without any deeper search. On halides, slabs with 1.5 to 2.1 times the atoms changed 12 cases' energies by 0.076 eV on average (2.1% of their mean size), and by at most 0.22. VASP, on the same structures and where it found the same total moments, changed 26 cases' energies by 0.035 eV on average (1.3% of their mean size), and by at most 0.18. A finer k-mesh changed 24 cases' energies by 0.007 eV on average (0.2% of their mean size), and by at most 0.08.", "With two or more ligands on the atom, one search alone can miss a far lower form. ", "Molecules and crystals passed our check of the changes between like cases, against measured or tabulated enthalpies, which include the vibrations that these energies lack. r²SCAN+rVV10's mean errors, with their shares of the enthalpies' mean size, were 0.17 eV (5%) for 19 sublimations of halides, 0.10 eV (9%) for 13 gaseous dimers and adducts, 0.31 eV (33%) for 9 gas reactions that each exchange two to four F for Cl (half of it from InF₃ alone) and 0.33 eV (35%) for 4 reactions that form gaseous acetylacetonates. In the first two groups its values mostly lie above the enthalpies. On r²SCAN+rVV10's structures the four shares were 4, 8, 50 and 52% in HSE06-D3(BJ); 11, 10, 39 and 46% in rev-vdW-DF2; 43, 42, 41 and 53% in RPBE; 4, 5, 35 and 24% in ωB97M-V.", "Energies are electronic ones, extrapolated to no smearing, with no zero-point, thermal or entropy terms and no spin–orbit coupling. They hold for this slab and coverage, and the slab's size wasn't varied for this case.", "These are differences between minima. No barrier was calculated, nor any decomposition of the ligands, and each gas is the one written molecule, though some would condense or form larger ones."], "values": [{"quantity": "energy to take up the last ligand from its acid", "definition": "[the starting surface] + C₂H₆ → [the surface with 1 C₂H₅ on its Ga atom and 1 F fewer] + HF", "eV": {"r²SCAN+rVV10": 1.41, "HSE06-D3(BJ)": 1.38, "rev-vdW-DF2": 1.28, "RPBE": 1.79, "ωB97M-V": 1.37}, "agreement": "The 4 methods with dispersion agree on the sign, and span 0.13 eV, or 9% of r²SCAN+rVV10's value. RPBE, without dispersion, has the same sign as r²SCAN+rVV10."}, {"quantity": "energy for the atom to leave with its ligands", "definition": "[the surface with 1 C₂H₅ on its Ga atom and 1 F fewer] → [the surface without its Ga atom and 3 F] + GaF₂(C₂H₅)", "eV": {"r²SCAN+rVV10": 3.94, "HSE06-D3(BJ)": 3.35, "rev-vdW-DF2": 2.94, "RPBE": 1.05, "ωB97M-V": 3.71}, "agreement": "The 4 methods with dispersion agree on the sign, and span 1.00 eV, or 25% of r²SCAN+rVV10's value. RPBE, without dispersion, has the same sign as r²SCAN+rVV10."}, {"quantity": "energy for the atom to leave as its plain halide", "definition": "[the starting surface] → [the surface without its Ga atom and 3 F] + GaF₃", "eV": {"r²SCAN+rVV10": 4.76, "HSE06-D3(BJ)": 4.23, "rev-vdW-DF2": 3.73, "RPBE": 2.28, "ωB97M-V": 4.55}, "agreement": "The 4 methods with dispersion agree on the sign, and span 1.03 eV, or 22% of r²SCAN+rVV10's value. RPBE, without dispersion, has the same sign as r²SCAN+rVV10."}, {"quantity": "energy of the whole removal from this site", "definition": "[the starting surface] + C₂H₆ → [the surface without its Ga atom and 3 F] + GaF₂(C₂H₅) + HF", "eV": {"r²SCAN+rVV10": 5.35, "HSE06-D3(BJ)": 4.73, "rev-vdW-DF2": 4.23, "RPBE": 2.83, "ωB97M-V": 5.08}, "agreement": "The 4 methods with dispersion agree on the sign, and span 1.12 eV, or 21% of r²SCAN+rVV10's value. RPBE, without dispersion, has the same sign as r²SCAN+rVV10."}, {"quantity": "energy of the vacancy's healing", "definition": "[the surface without its Ga atom and 3 F] → [the surface without its Ga atom and 3 F, with its other metal atoms free to change sites]", "eV": {"r²SCAN+rVV10": -1.06, "HSE06-D3(BJ)": -1.05, "rev-vdW-DF2": -1.06, "RPBE": -1.36, "ωB97M-V": -1.1}, "agreement": "The 4 methods with dispersion agree on the sign, and span 0.05 eV, or 5% of r²SCAN+rVV10's value. RPBE, without dispersion, has the same sign as r²SCAN+rVV10."}, {"quantity": "energy of the whole removal from the bulk crystal", "definition": "[one Ga atom's share of the bulk crystal] + C₂H₆ → GaF₂(C₂H₅) + HF", "eV": {"r²SCAN+rVV10": 3.52, "HSE06-D3(BJ)": 3.03, "rev-vdW-DF2": 2.71, "RPBE": 1.69, "ωB97M-V": 3.29}, "agreement": "The 4 methods with dispersion agree on the sign, and span 0.81 eV, or 23% of r²SCAN+rVV10's value. RPBE, without dispersion, has the same sign as r²SCAN+rVV10."}, {"quantity": "dimerisation energy of the product", "definition": "2 GaF₂(C₂H₅) → (GaF₂(C₂H₅))₂", "eV": {"r²SCAN+rVV10": -1.93, "HSE06-D3(BJ)": -1.71, "rev-vdW-DF2": -1.57, "RPBE": -1.12, "ωB97M-V": -1.82}, "agreement": "The 4 methods with dispersion agree on the sign, and span 0.36 eV, or 19% of r²SCAN+rVV10's value. RPBE, without dispersion, has the same sign as r²SCAN+rVV10."}, {"quantity": "energy to take up the last ligand from another reagent", "definition": "[the starting surface] + Zn(C₂H₅)₂ → [the surface with 1 C₂H₅ on its Ga atom and 1 F fewer] + ZnF(C₂H₅)", "eV": {"r²SCAN+rVV10": 0.09, "HSE06-D3(BJ)": 0.16, "rev-vdW-DF2": 0.01, "RPBE": 0.5, "ωB97M-V": 0.1}, "agreement": "The 4 methods with dispersion agree on the sign, and span 0.15 eV. RPBE, without dispersion, has the same sign as r²SCAN+rVV10."}, {"quantity": "energy of the whole removal from this site by that reagent", "definition": "[the starting surface] + Zn(C₂H₅)₂ → [the surface without its Ga atom and 3 F] + GaF₂(C₂H₅) + ZnF(C₂H₅)", "eV": {"r²SCAN+rVV10": 4.03, "HSE06-D3(BJ)": 3.52, "rev-vdW-DF2": 2.96, "RPBE": 1.55, "ωB97M-V": 3.82}, "agreement": "The 4 methods with dispersion agree on the sign, and span 1.07 eV, or 27% of r²SCAN+rVV10's value. RPBE, without dispersion, has the same sign as r²SCAN+rVV10."}], "notes": ["In the search for the surface with 1 C₂H₅ on its Ga atom and 1 F fewer, the learned potential met a form 0.86 eV below its own lowest, in which a ligand broke up or bonded to another atom than a metal's, and which DFT didn't calculate. That form was passed over, so the state may be metastable.", "The energies of leaving and removal are to the vacancy at the atom's own site. Adding the energy of healing gives them once its neighbours have moved."], "states": {"about": "All of these are r²SCAN+rVV10's, unless a key names another method. An atom's number is its place in the cell, and a bonded neighbour is any atom within about 1.3 times the sum of the covalent radii. A slab's gap and edges are those of the whole thin slab at its k-points, surface states and underside included, so they aren't the material's own. Where a molecule has no bound empty level, its LUMO is a state of its box. The dipole is the whole cell's, and is positive where its positive end is on top. Numbers differ from state to state. Positions are those of the reacting atom, its ligands and their bonded neighbours, or of the atoms around a vacancy, with the vacuum along +z.", "each": [{"state": "the starting surface", "formula": "Ga₄₈F₁₄₄", "bonded_neighbours_Å": {"Ga44": "F173 1.83, F96 1.84, F172 1.84, F171 1.85, F175 1.85"}, "bonds_that_tie_it_to_the_surface_Å": {"Ga44": [1.83, 1.84, 1.84, 1.85, 1.85]}, "bader_charges_e": {"Ga44": 2.23}, "gap_eV": {"r²SCAN+rVV10": 4.49, "HSE06-D3(BJ)": 6.03}, "band_edges_from_the_vacuum_eV": {"r²SCAN+rVV10": {"highest_filled": -10.25, "lowest_empty": -5.76}, "HSE06-D3(BJ)": {"highest_filled": -11.43, "lowest_empty": -5.4}}, "dipole_e_Å": 0.0, "positions_Å": "Ga44 1.17 7.77 14.68; F96 -0.48 7.32 15.37; F171 2.97 8.10 14.45; F172 1.01 9.45 15.44; F173 0.60 8.18 12.99; F175 1.55 5.98 14.48"}, {"state": "the surface with 1 C₂H₅ on its Ga atom and 1 F fewer", "formula": "Ga₄₈C₂H₅F₁₄₃", "other_starts_relaxed_by_dft_lie_higher_by_eV": [0.17, 0.18, 0.25], "bonded_neighbours_Å": {"Ga44": "F172 1.93, F171 1.95, F96 1.96, F173 2.02, F175 2.09, C192 1.97"}, "bonds_that_tie_it_to_the_surface_Å": {"Ga44": [1.93, 1.95, 1.96, 2.02, 2.09]}, "ligands'_bonds_to_metal_atoms_Å": ["C₂H₅: C192–Ga44 1.97"], "rise_from_its_starting_place_Å": 0.44, "bader_charges_e": {"Ga44": 1.92, "C192": -0.33, "sum over the ligands": -0.27}, "gap_eV": {"r²SCAN+rVV10": 2.84, "HSE06-D3(BJ)": 3.83}, "band_edges_from_the_vacuum_eV": {"r²SCAN+rVV10": {"highest_filled": -8.07, "lowest_empty": -5.23}, "HSE06-D3(BJ)": {"highest_filled": -8.7, "lowest_empty": -4.87}}, "dipole_e_Å": 0.66, "positions_Å": "Ga44 1.30 7.68 15.12; F96 -0.63 7.30 15.26; F171 3.05 8.11 14.39; F172 0.94 9.56 15.39; F173 0.76 8.02 13.20; F175 1.54 5.77 14.31; C192 1.59 7.00 16.94; C193 0.90 5.67 17.24; H194 1.14 7.76 17.59; H195 2.65 6.96 17.18; H196 1.43 4.81 16.76; H197 -0.16 5.67 16.96; H198 0.96 5.39 18.29"}, {"state": "C₂H₆", "formula": "C₂H₆", "bonded_neighbours_Å": {"H1": "C2 1.09"}, "bader_charges_e": {"H1": -0.02, "C2": 0.06}}, {"state": "HF", "formula": "HF", "bonded_neighbours_Å": {"H1": "F2 0.92"}, "bader_charges_e": {"H1": 0.72, "F2": -0.72}}, {"state": "the surface without its Ga atom and 3 F", "formula": "Ga₄₇F₁₄₁", "other_starts_relaxed_by_dft_lie_higher_by_eV": [0.08, 0.1, 0.12, 0.19], "bonded_neighbours_Å": {"F170": "Ga40 1.77", "F172": "Ga44 1.72", "F95": "Ga15 1.73", "Ga47": "F180 1.72, F158 1.84, F173 1.89, F166 1.92, F76 1.93", "Ga44": "F172 1.72, F168 1.85, F169 1.89, F98 1.91, F171 1.92", "Ga45": "F179 1.72, F140 1.83, F127 1.86, F148 1.94, F167 1.97", "Ga31": "F174 1.86, F138 1.87, F141 1.90, F139 1.91, F137 1.92, F140 1.94"}, "gap_eV": {"r²SCAN+rVV10": 4.33, "HSE06-D3(BJ)": 5.87}, "dipole_e_Å": 0.64, "positions_Å": "Ga31 8.52 7.81 14.83; Ga44 1.09 4.17 14.93; Ga45 5.00 7.67 15.12; Ga47 1.45 11.27 14.92; F95 12.64 7.85 16.36; F170 0.66 8.26 12.97; F172 1.39 5.84 15.25"}, {"state": "GaF₂(C₂H₅)", "formula": "GaC₂H₅F₂", "bonded_neighbours_Å": {"Ga1": "F3 1.74, F2 1.74, C4 1.93"}, "bader_charges_e": {"Ga1": 1.7, "F2": -0.73, "F3": -0.73, "C4": -0.34}, "homo_lumo_gap_eV": {"r²SCAN+rVV10": 6.44, "HSE06-D3(BJ)": 7.2}, "positions_Å": "Ga1 7.22 7.78 7.85; F2 7.38 8.08 6.14; F3 6.31 6.32 8.11; C4 7.96 8.93 9.21; C5 8.75 10.11 8.64; H6 8.58 8.30 9.85; H7 7.12 9.27 9.83; H8 8.13 10.74 8.01; H9 9.59 9.78 8.04; H10 9.14 10.73 9.45"}, {"state": "GaF₃", "formula": "GaF₃", "bonded_neighbours_Å": {"Ga1": "F4 1.72, F2 1.72, F3 1.72"}, "bader_charges_e": {"Ga1": 2.07, "F4": -0.69}}, {"state": "the surface without its Ga atom and 3 F, with its other metal atoms free to change sites", "formula": "Ga₄₇F₁₄₁", "other_starts_relaxed_by_dft_lie_higher_by_eV": [0.74, 0.94, 0.95, 1.15, 1.26], "bonded_neighbours_Å": {"F172": "Ga45 1.95, Ga44 1.96", "Ga45": "F95 1.85, F170 1.86, F169 1.90, F172 1.95, F97 1.98, F96 1.99", "F169": "Ga45 1.90, Ga47 1.97", "F170": "Ga45 1.86, Ga40 1.89", "F95": "Ga45 1.85, Ga15 1.92", "Ga15": "F174 1.71, F179 1.89, F99 1.90, F177 1.91, F95 1.92", "Ga31": "F139 1.72, F138 1.84, F137 1.90, F166 1.91, F127 2.01", "Ga16": "F102 1.85, F101 1.87, F100 1.89, F177 1.90, F99 1.91, F98 1.93"}, "gap_eV": {"r²SCAN+rVV10": 4.44, "HSE06-D3(BJ)": 5.98}, "dipole_e_Å": 0.3}, {"state": "(GaF₂(C₂H₅))₂", "formula": "Ga₂C₄H₁₀F₄", "other_starts_relaxed_by_dft_lie_higher_by_eV": [0.07], "bonded_neighbours_Å": {"Ga1": "F2 1.74, F3 1.93, F12 1.93, C4 1.93", "Ga11": "F13 1.74, F3 1.93, F12 1.93, C14 1.93"}, "bader_charges_e": {"Ga1": 1.76, "Ga11": 1.76, "F13": -0.74, "C14": -0.34}}, {"state": "Zn(C₂H₅)₂", "formula": "ZnC₄H₁₀", "bonded_neighbours_Å": {"Zn1": "C2 1.93, C9 1.93"}, "bader_charges_e": {"Zn1": 0.78, "C9": -0.31}}, {"state": "ZnF(C₂H₅)", "formula": "ZnC₂H₅F", "bonded_neighbours_Å": {"Zn1": "F2 1.74, C3 1.90"}, "bader_charges_e": {"Zn1": 0.99, "F2": -0.72, "C3": -0.27}}]}, "run_times": ["r²SCAN+rVV10 relaxation in our DFT code, with the learned potential PET-MAD choosing the steps, 16 runs (188 to 198 atoms): 59 to 459 s each on 16 vCPUs (AMD EPYC, AMD EPYC 9755, Intel Xeon).", "r²SCAN+rVV10 single point in our DFT code, with a search for lower electronic states, 16 runs (188 to 198 atoms): 98 to 275 s each on 16 vCPUs (AMD EPYC, AMD EPYC 9755, Intel Xeon).", "search for low forms with the learned potential PET-MAD and D3(BJ), 5 runs (188 to 198 atoms): 1,847 to 4,671 s each on 16 vCPUs (AMD EPYC, Intel Xeon).", "search for low forms with the learned potential PET-MAD and D3(BJ) (192 atoms): 2,441 s on 32 vCPUs (Intel Xeon).", "rev-vdW-DF2 single point in our DFT code, with a search for lower electronic states, 4 runs (188 to 198 atoms): 71 to 224 s each on 16 vCPUs (AMD EPYC, AMD EPYC 9755, Intel Xeon).", "RPBE single point in our DFT code, with a search for lower electronic states, 4 runs (188 to 198 atoms): 50 to 204 s each on 16 vCPUs (AMD EPYC, AMD EPYC 9755).", "HSE06-D3(BJ) single point in our DFT code, with a search for lower electronic states, 2 runs (188 to 192 atoms): 20 to 21 s each on one H200.", "ωB97M-V single point in our DFT code, with a search for lower electronic states (192 atoms): 58 s on one H200.", "HSE06-D3(BJ) single point in our DFT code, with a search for lower electronic states (198 atoms): 2,144 s on 16 vCPUs (Intel Xeon).", "a run of our DFT code that needed more memory (198 atoms): 1,663 s on 16 vCPUs (AMD EPYC 9755).", "ωB97M-V single point in our DFT code, with a search for lower electronic states, 3 runs (188 to 198 atoms): 59 to 67 s each on one H100.", "search for a molecule's low forms with the learned potential OrbMol-v2, 7 runs (2 to 19 atoms): 11 to 73 s each on 8 vCPUs (AMD EPYC, Intel Xeon).", "r²SCAN+rVV10 relaxation of a molecule in our DFT code, with the learned potential OrbMol-v2 choosing the steps, 8 runs (2 to 20 atoms): 12 to 40 s each on 16 vCPUs (AMD EPYC).", "r²SCAN+rVV10 single point of a molecule in our DFT code, with a search for lower electronic states, 6 runs (2 to 15 atoms): 29 to 62 s each on 8 vCPUs (AMD EPYC).", "rev-vdW-DF2 single point of a molecule in our DFT code, with a search for lower electronic states, 6 runs (2 to 15 atoms): 18 to 36 s each on 8 vCPUs (AMD EPYC).", "RPBE single point of a molecule in our DFT code, with a search for lower electronic states, 6 runs (2 to 15 atoms): 9 to 18 s each on 8 vCPUs (AMD EPYC).", "HSE06-D3(BJ) single point of a molecule in our DFT code, with a search for lower electronic states, 3 runs (2 to 8 atoms): 19 to 24 s each on 8 vCPUs (AMD EPYC).", "ωB97M-V single point of a molecule in our DFT code, with a search for lower electronic states, 3 runs (2 to 8 atoms): 61 to 66 s each on 8 vCPUs (AMD EPYC).", "HSE06-D3(BJ) single point of a molecule in our DFT code, with a search for lower electronic states, 3 runs (9 to 15 atoms): 10 to 13 s each on one H200.", "ωB97M-V single point of a molecule in our DFT code, with a search for lower electronic states, 3 runs (9 to 15 atoms): 14 to 20 s each on one H200.", "HSE06-D3(BJ) single point in our DFT code, with a search for lower electronic states (188 atoms): 21 s on one H100.", "r²SCAN+rVV10 single point of a molecule in our DFT code, with a search for lower electronic states, 2 runs (20 atoms): 52 to 61 s each on 16 vCPUs (AMD EPYC, Intel Xeon).", "rev-vdW-DF2 single point of a molecule in our DFT code, with a search for lower electronic states (20 atoms): 36 s on 16 vCPUs (AMD EPYC).", "RPBE single point of a molecule in our DFT code, with a search for lower electronic states (20 atoms): 30 s on 16 vCPUs (Intel Xeon 6975P-C).", "HSE06-D3(BJ) single point of a molecule in our DFT code, with a search for lower electronic states (20 atoms): 75 s on 16 vCPUs (AMD EPYC).", "ωB97M-V single point of a molecule in our DFT code, with a search for lower electronic states (20 atoms): 216 s on 16 vCPUs (AMD EPYC).", "r²SCAN+rVV10 single point of the bulk crystal in our DFT code, with a search for lower electronic states (8 atoms): 5 s on 16 vCPUs (AMD EPYC).", "rev-vdW-DF2 single point of the bulk crystal in our DFT code, with a search for lower electronic states (8 atoms): 5 s on 16 vCPUs (AMD EPYC).", "RPBE single point of the bulk crystal in our DFT code, with a search for lower electronic states (8 atoms): 4 s on 16 vCPUs (AMD EPYC).", "HSE06-D3(BJ) single point of the bulk crystal in our DFT code, with a search for lower electronic states (8 atoms): 56 s on 16 vCPUs (AMD EPYC).", "ωB97M-V single point of the bulk crystal in our DFT code, with a search for lower electronic states (8 atoms): 18 s on one H200."]}